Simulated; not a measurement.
{"formula": "MnPd15Sn4", "space_group": "P4/mmm", "property": "orbital make-up of the electronic states", "method": {"name": "r²SCAN, with Löwdin's projections of the states", "program": "our DFT code", "known_error": "In our tests on 61 crystals, our DFT code and VASP agreed within 0.05 eV on a centre and 1 point on a share nine times in ten, but another choice of orbitals often changes a share by 10 to 60% of itself, and typically moves a centre by 0.1 eV, or by 0.3 for an early metal's d and 0.7 for a metal's p."}, "notes": ["Our DFT code projects the states on free atoms' orbitals, made orthogonal by Löwdin's method, and our own script averages over energy, so counts and shares are approximate.", "A shell's centre is the mean energy of the middle 80% of its filled states, over all its element's atoms, and its marks are the means around their 10% and 90% points. Its count includes its share of the bonds, so a formally empty shell has one too.", "Energies are from the Fermi level, and states are counted down to −12 eV, or −17 for Sn 5s and Sn 5p. A shell may have gaps between its marks, so its centre is a mean and needn't be a level. Weight in a distant band can pull a mark far out, and the centre too.", "Densities of states are of both spins, and are converged to about 5%, except beside narrow peaks and in dips. Those at the Fermi level are averaged over about 0.1 eV, so beside a steep edge they take in its tail.", "The rest of the states lies in shells that aren't named, such as most elements' outer s, or in no orbital, as between the atoms. Most metals' empty p shells aren't projected on, so their neighbours' counts and shares take in part of that weight.", "These states are calculated without spin–orbit coupling, which would split Sn 5p.", "The remaining notes are on the crystal's structure and ground state.", "r²SCAN can give a metal moments that are too large, or that the real one lacks, and can choose the wrong order."], "caution": "The crystal's structure or ground state is in some doubt; see the notes after the results.", "structure": {"cell": {"a": 3.994, "c": 19.81}, "sites": [["Mn", "1a", 0, 0, 0], ["Pd", "1c", 0.5, 0.5, 0], ["Pd", "2e", 0, 0.5, 0.5], ["Pd", "2h", 0.5, 0.5, 0.1975], ["Pd", "2h", 0.5, 0.5, 0.3989], ["Pd", "4i", 0, 0.5, 0.0964], ["Pd", "4i", 0, 0.5, 0.2976], ["Sn", "2g", 0, 0, 0.1956], ["Sn", "2g", 0, 0, 0.3986]], "relaxed_in": "r²SCAN", "starting_structure": "a calculated one from the Alexandria database"}, "values": {"filled_shells": {"Mn 3d": {"electrons_per_atom": 5.4, "centre_eV": -2.87, "lower_mark_eV": -4.5, "upper_mark_eV": -1.1}, "Pd 4d": {"electrons_per_atom": 9.4, "centre_eV": -2.7, "lower_mark_eV": -4.6, "upper_mark_eV": -0.9}, "Sn 5s": {"electrons_per_atom": 1.4, "centre_eV": -7.56, "lower_mark_eV": -9.5, "upper_mark_eV": -0.9}, "Sn 5p": {"electrons_per_atom": 2.4, "centre_eV": -4.25, "lower_mark_eV": -5.8, "upper_mark_eV": -1.5}}, "states_at_the_fermi_level_per_eV_per_atom": 0.43, "mean_states_per_eV_per_atom_in_ranges_from_the_fermi_level": {"−1.5 to 0 eV": 1.21, "−0.3 to 0 eV": 0.68, "0 to 0.3 eV": 0.28, "0 to 1.5 eV": 0.31}, "shares_at_the_fermi_level_percent": {"Pd 4d": 72, "Sn 5p": 8, "Sn 5s": 3, "Mn 3d": 2, "the rest": 14}, "states_at_the_fermi_level_per_eV_per_atom_of_its_element": {"Mn 3d": 0.2, "Pd 4d": 0.41, "Sn 5s": 0.069, "Sn 5p": 0.17}}, "ground_state": {"method": "r²SCAN", "program": "our DFT code", "energy_above_hull_meV_per_atom": 9, "magnetic_order": "ferromagnetic", "kind_of_order_is_decided_in_this_method": false}, "notes_on_the_results": {"notes": ["Within 1.5 eV of the Fermi level the density of states, per eV and atom and averaged over about 0.1 eV, is highest (2.01) at −1.30 eV. Within 1.5 eV of the Fermi level it is lowest (0.16) at +0.45 eV.", "The remaining notes are on the crystal's structure and ground state.", "The magnetic order is undecided, since the lowest states are too close to rank with confidence."]}, "run_times": {"this_property": ["Our DFT code, r²SCAN single point with density of states (20 atoms, 243 k-points, 1,156-point k-mesh for the density of states, spin-polarised): 3.8 min on 16 vCPUs (Intel Xeon)."]}}